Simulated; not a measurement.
{"formula": "Mg2Ir2Ge3", "space_group": "C2/m", "property": "plasma frequency and Fermi velocity", "method": {"name": "r²SCAN", "program": "The DFT code and BoltzTraP2 26.3.1", "known_error": "In our tests on 28 metals, its plasma frequencies missed the measured ones by 13% in the median and were mostly too high, most of all in the magnets Fe and FeSn, at 1.7 and 2.6 times the measured."}, "notes": ["BoltzTraP2 interpolated the bands from 514 irreducible k-points. The sums over the Fermi surface are at 300 K, without spin–orbit coupling. The plasma frequency is Drude's, unscreened. All electrons are taken to have one mean free path λ, which isn't calculated. Correlations that make electrons heavier are left out."], "structure": {"cell": {"a": 9.467, "b": 3.945, "c": 6.848, "beta": 113.05}, "sites": [["Mg", "4i", 0.3344, 0, 0.1878], ["Ir", "4i", 0.3708, 0, 0.7835], ["Ge", "2a", 0, 0, 0], ["Ge", "4i", 0.1254, 0, 0.4616]], "relaxed_in": "r²SCAN", "starting_structure": "a calculated one from the Alexandria database"}, "values": {"plasma_frequency_eV": 4.68, "rms_fermi_velocity_1e5_m_per_s": 7.41, "resistivity_times_mean_free_path_1e-16_ohm_m2": 18.2, "lowest_plasma_frequency_eV": 3.71, "highest_plasma_frequency_eV": 5.49, "resistivity_times_mean_free_path_along_best_axis_1e-16_ohm_m2": 14.2, "resistivity_times_mean_free_path_along_worst_axis_1e-16_ohm_m2": 26.0}, "ground_state": {"method": "r²SCAN", "program": "dft", "energy_above_hull_meV_per_atom": 59, "magnetic_order": "none"}, "notes_on_the_results": {"notes": ["The plasma frequency is 5.49 eV along b, 4.67 at 3° from c and 3.71 at 3° from the normal to the bc plane, with a root mean square of 4.68. On their own k-mesh, these sums have 0.26 states per eV and atom at the Fermi level.", "The resistivity times λ is 14.2 × 10⁻¹⁶ Ω m² along b, 17.8 at 9° from c and 26.0 at 9° from the normal to the bc plane, with a harmonic mean of 18.2."]}, "run_times": {"this_property": ["r²SCAN single point with band energies, 3 runs (7 atoms, 400 k-points): from 10 s (bands at 205 k-points) to 12 s (bands at 320 k-points) on 16 vCPUs (AMD EPYC), summing to 32 s.", "BoltzTraP2, band interpolation and Boltzmann transport, 2 runs (7 atoms, 3 bands): 6 s (205 irreducible k-points) and 7 s (514 irreducible k-points) on 4 vCPUs (Intel Xeon).", "Together these used 9.4 vCPU-minutes."]}}